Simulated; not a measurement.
{"formula": "MgHfRuRh", "space_group": "F-43m", "property": "relaxed structure and formation energy", "method": {"name": "r²SCAN", "program": "dft", "known_error": "On alloys and other crystals with few anions or none in our tests, it missed measured formation enthalpies by 0.05 eV per atom and volumes by 1.5% on average. Its competing phases and elements may have used any of our builds. Put on one zero, their energies agreed within 0.13 meV per atom in nine of ten, but about one magnetic run in fifty ended in another state."}, "notes": ["A learned potential took the relaxation's first steps, and DFT finished it. No distortion of lower symmetry was looked for, except any that an order of spins or orbitals brings, so the crystal may be unstable against one.", "The values with spin–orbit coupling rest on a further run, with no atom moved. All the others leave it out.", "The hull is built from a list of measured and predicted phases of these elements, in the same method. Most of those were relaxed by a learned potential and then loosely by DFT, which in a few left the potential's cell as it was.", "In our tests the cohesive energies of 22 transition metals missed by 0.4 eV per atom on average, and a compound carries its elements' errors in proportion.", "The states at the Fermi level are averaged over about 0.1 eV.", "Our list of phases has no other structure of this formula, so none was compared."], "values": {"formation_energy_eV_per_atom": -0.658, "energy_above_hull_meV_per_atom": 56, "cohesive_energy_eV_per_atom": 5.61, "band_gap_eV": 0.0, "states_at_fermi_level_per_eV_per_atom": 0.55, "unenhanced_sommerfeld_coefficient_mJ_per_K2_per_mol_of_atoms": 1.3, "density_g_per_cm3": 10.68, "volume_Å3_per_atom": 15.81, "magnetic_order": "none", "formation_energy_with_spin_orbit_eV_per_atom": -0.66, "band_gap_with_spin_orbit_eV": 0.0, "states_at_fermi_level_with_spin_orbit_per_eV_per_atom": 0.56, "dimensions_of_bonding": 3, "is_polar": false, "nearest_neighbours_Å": {"Hf–Ru": 2.74, "Mg–Rh": 2.74, "Mg–Ru": 2.74}, "neighbours": {"Mg": "4 Ru at 2.74 Å, 4 Rh at 2.74 Å and 6 Hf at 3.16 Å", "Hf": "4 Ru at 2.74 Å, 4 Rh at 2.74 Å and 6 Mg at 3.16 Å", "Ru": "4 Mg at 2.74 Å, 4 Hf at 2.74 Å and 6 Rh at 3.16 Å", "Rh": "4 Mg at 2.74 Å, 4 Hf at 2.74 Å and 6 Ru at 3.16 Å"}, "lowest_mixture_of_other_formulas": [{"formula": "Mg2HfRh3", "space_group": "P-3m1", "share_of_atoms": 0.5, "formation_energy_eV_per_atom": -0.805, "structure_is_by_analogy": true}, {"formula": "MgHf5Ru6", "space_group": "Immm", "share_of_atoms": 0.4, "formation_energy_eV_per_atom": -0.749, "structure_is_by_analogy": true}, {"formula": "Mg3Ru2", "space_group": "P4_132", "share_of_atoms": 0.083, "formation_energy_eV_per_atom": -0.138, "structure_is_from": "the Materials Project"}, {"formula": "Ru", "share_of_atoms": 0.017}], "energy_above_that_mixture_meV_per_atom": 56}, "structure": {"cell": {"a": 6.324}, "sites": [["Mg", "4a", 0, 0, 0], ["Hf", "4b", 0.5, 0.5, 0.5], ["Ru", "4c", 0.25, 0.25, 0.25], ["Rh", "4d", 0.75, 0.75, 0.75]], "relaxed_in": "r²SCAN", "before_relaxation": {"source": "a calculated one from the Alexandria database", "space_group": "F-43m", "cell": {"a": 6.36}, "sites": [["Mg", "4a", 0, 0, 0], ["Hf", "4b", 0.5, 0.5, 0.5], ["Ru", "4c", 0.25, 0.25, 0.25], ["Rh", "4d", 0.75, 0.75, 0.75]]}}, "notes_on_the_results": {"notes": ["The formation energy is relative to hcp Mg, hcp Hf, hcp Ru and fcc Rh.", "No lower state came from starting with parallel or opposed spins."]}, "run_times": {"relaxation_and_ground_state": ["The learned potential PET-MAD, first guess at the structure, which DFT may not use (4 atoms): 10 s on 4 vCPUs (AMD EPYC).", "r²SCAN single point, 7 runs: from 5 s (4 atoms, 8×8×8 k-mesh, light settings) to 19 s (8 atoms, 256 k-points, spin-polarised, light settings) on 4 vCPUs (AMD EPYC), summing to 64 s.", "r²SCAN relaxation, 2 runs (4 atoms): 9 s (9×9×9 k-mesh, 5 steps) and 15 s (15×15×15 k-mesh, 2 steps) on 4 vCPUs (AMD EPYC).", "r²SCAN single point with band energies (4 atoms, 9×9×9 k-mesh, bands at 132 k-points): 10 s on 4 vCPUs (AMD EPYC).", "r²SCAN single point with density of states (4 atoms, 13×13×13 k-mesh): 13 s on 4 vCPUs (AMD EPYC).", "r²SCAN+SOC single point with density of states (4 atoms, 13×13×13 k-mesh): 12 s on 16 vCPUs (AMD EPYC).", "Together these used 11 vCPU-minutes."]}}